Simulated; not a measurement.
{"film": "amorphous InGaZnO₄", "defect": "an oxygen vacancy", "method": "Plane-wave PAW DFT in VASP 6.6.1, with the potentials In_d, Ga_d_GW, Zn, O and H, at 450 eV, in a periodic amorphous cell of about 72 metal atoms, made self-consistent at the one k-point (¼, ¼, ¼). Each run begins with a rough one in PBEsol, which in a charged cell gives a BRMIX warning, as it starts from neutral atoms. Every run is a single point at a structure that r²SCAN relaxed in our DFT code, in a cell that a learned potential had quenched. A defect's structure is a minimum from a search about one site. It needn't be the lowest there, nor its charge the stable one. The cell has one defect for about 100 O, and a uniform background cancels any charge. Its O are matched to the perfect film's by the least movement, which also names any vacant site, and a distance from the defect is from the nearest of that site and its H. r²SCAN and LAK are meta-GGAs, and HSE06 is a screened hybrid. A quadrupole coupling, as NMR sees it, is C_Q = eQV_zz/h, where V_zz is the largest principal value in size of the electric field gradient at the nucleus, with the atoms at rest and no spin. η is that tensor's asymmetry, from 0 to 1, and near 1 the sign of C_Q means little. Q is 2.85783 for ²H, −25.58 for ¹⁷O, 772 for ¹¹⁵In, 107 for ⁷¹Ga and 122 for ⁶⁷Zn, in mb (Pyykkö, Mol. Phys. 116, 1328, 2018), the last good to 8%. The cores are frozen, so their polarisation is left out. The atoms described are any H, any hydroxyl's O, the nearest metal to any H on metal and, where electrons are trapped, the nearby metal or pair of metals whose spheres gain most s electrons in r²SCAN. Beside an H, those must also match the metals that hold the electrons in our DFT code. If that leaves no O or no metal, the most changed one is added, which is that within 4 Å whose 1s level the defect moves most, up or down. In, Ga and Zn count as bonded to O within 2.65, 2.35 and 2.5 Å, and to H within 2.45, 2.2 and 2.25, and H to O within 1.3.", "film's_making": "The film is modelled by 8 cubic, periodic and stoichiometric cells of 168 atoms, with no surface and no hydrogen of their own. A learned potential cooled each from a melt, at 10 K/ps from 1,900 to 700 K, at no pressure. r²SCAN relaxed the cells to zero pressure, though a cube keeps a shear stress of about 1 GPa, and aged them: it put a vacancy (neutral, and +2) or a proton at each O, or a hydride beside each metal atom, relaxed, undid that and relaxed again, and kept any form that was over 0.04 eV lower with no O–O or metal–metal bond. A wider search can still find lower ones. A sputtered or ALD film isn't made so, and its structure may differ.", "known_errors": "Against PySCF's r²SCAN with all electrons in 11 small molecules, the gradients at In, Ga and Zn were on average 10 to 12% too small with the usual potentials, and 2 to 4% with semicore ones, which free the next s and p shells. With either they were about 4% too small at O, and 3% too large at H. In four cells of amorphous InGaZnO₄, semicore potentials raised In's by 10%, Ga's by 9% and Zn's by 4%. No value here is corrected for that. In five defects' cells with the usual potentials, a cutoff of 600 eV or four k-points moved an element's in r²SCAN by under 1% on average. No larger cell was tried, and no second code has repeated a film.", "lab_check": "Against seven measured couplings of Zn, Ga and O in crystalline oxides and hydroxides, r²SCAN's median miss was 20%, which misses our bar of 15%, LAK's 20% and HSE06's 18%. r²SCAN's were 20 to 26% too small at three Ga, 43% at the one Zn, and up to 17% too large at three O. With semicore potentials, which we tried afterwards, its median miss was 18%. We found none at In or H, or in a film.", "series": "Quadrupole couplings: oxygen vacancies in amorphous InGaZnO₄", "cell": {"name": "cell 1, site 119", "atoms_with_no_defect": "In24 Ga24 Zn24 O96", "side_Å": 12.93, "film's_density_g/cm³": 5.84}, "charge": "+2", "metals_about_the_vacant_site_in_the_perfect_film": "In2Ga", "atoms_within_4_Å_of_the_defect_or_described_below,_by_their_numbers_in_this_cell,_xyz_in_Å": "the vacant site: 0.00 0.00 0.00; In 18: 2.06 0.05 1.09; O 105: -0.27 -0.48 2.28; In 14: -0.25 -2.18 1.15; O 88: 1.80 -2.01 0.56; O 131: 0.21 1.56 -2.28; O 82: 2.43 1.39 -0.41; O 99: 0.12 2.85 0.71; Ga 37: -1.66 2.40 0.75; O 115: 0.42 -2.19 -2.03; O 112: -1.70 -2.51 -0.17; O 159: -2.27 1.87 -0.90; In 12: 0.08 -0.35 -3.17; Ga 38: 2.04 1.56 -2.22; O 80: 1.65 1.20 2.79; O 142: -2.47 1.44 2.03; Ga 35: -3.11 0.38 -1.72; Ga 29: 2.10 -2.59 -1.34; O 78: -1.99 -0.28 -3.01; Ga 26: 1.05 2.87 2.28; O 166: 2.18 -0.08 -3.15; Ga 39: -0.96 -3.45 -1.61; In 6: -2.30 -0.31 3.17", "nuclei": [{"nucleus": "¹⁷O of atom 105", "is": "the most changed O within 4 Å", "neighbours_(and_how_many_O_each_metal_has)": "Ga at 2.03 Å (5 O), In at 2.04 Å (4 O), In at 2.22 Å (6 O)", "from_the_defect_Å": 2.34, "in_the_perfect_film": "Ga at 1.93 Å (5 O), In at 2.05 Å (5 O), In at 2.10 Å (6 O), Zn at 2.34 Å (5 O)", "moved_from_there_Å": 0.55, "in_the_perfect_film_in_r²SCAN": {"C_Q_MHz": 4.84, "η": 0.54}, "C_Q_MHz": {"r²SCAN": 4.59, "LAK": 4.25, "HSE06": 4.81}, "η": {"r²SCAN": 0.71, "LAK": 0.74, "HSE06": 0.71}}, {"nucleus": "¹¹⁵In of atom 14", "is": "the most changed metal within 4 Å", "neighbours": "O at 1.99, 2.04, 2.06 and 2.14 Å; nearest metal Zn at 3.09 Å", "from_the_defect_Å": 2.47, "in_the_perfect_film": "O at 2.01, 2.05, 2.14, 2.15 and 2.18 Å; nearest metal In at 3.07 Å", "moved_from_there_Å": 0.35, "in_the_perfect_film_in_r²SCAN": {"C_Q_MHz": -188, "η": 0.79}, "C_Q_MHz": {"r²SCAN": 325, "LAK": 322, "HSE06": 346}, "η": {"r²SCAN": 0.68, "LAK": 0.67, "HSE06": 0.69}}], "other_atoms_within_4_Å": {"columns": "the atom (and its neighbours), its distance from the defect in Å, C_Q in MHz in the perfect film in r²SCAN, the same here in r²SCAN, LAK and HSE06, and η here in r²SCAN", "rows": ["In 18 (4 O, was 5 O) 2.33 -261 140 136 148 0.48", "O 88 (In3Ga) 2.75 2.28 -2.31 -2.21 -2.41 0.72", "O 131 (In2Ga) 2.77 5.63 5.22 4.76 5.46 0.48", "O 82 (InGaZn) 2.82 4.30 5.31 5.00 5.51 0.36", "O 99 (Ga2Zn) 2.94 4.97 4.50 4.29 4.58 0.54", "Ga 37 (4 O) 3.01 -10.3 27.6 27.6 28.5 0.35", "O 115 (InGa2) 3.02 5.72 5.58 5.07 5.83 0.07", "O 112 (InGaZn) 3.04 5.22 5.03 4.64 5.24 0.64", "O 159 (InGa2) 3.07 4.86 5.68 5.28 5.89 0.74", "In 12 (5 O) 3.19 308 -225 -224 -240 0.78", "Ga 38 (4 O) 3.39 -15.9 -17.4 -17.3 -18.2 0.43", "O 80 (InGa2) 3.45 5.17 4.12 3.93 4.29 0.28", "O 142 (InGaZn) 3.51 5.01 5.04 4.66 5.27 0.63", "Ga 35 (4 O) 3.57 14.3 14.3 14.2 14.8 0.54", "Ga 29 (4 O) 3.60 22.1 30.3 30.5 31.8 0.80", "O 78 (InGaZn) 3.62 -4.50 -4.67 -4.36 -4.93 0.68", "Ga 26 (4 O) 3.81 -7.4 -6.7 -6.7 -6.9 0.85", "O 166 (In2Ga) 3.83 5.19 5.22 4.97 5.36 0.33", "Ga 39 (4 O) 3.93 13.0 16.4 16.4 17.1 0.77", "In 6 (6 O) 3.93 282 185 184 197 0.14"]}, "run_times": ["r²SCAN ground state, with core levels and field gradients, in VASP, 2 runs (167 to 168 atoms): 577 to 793 s each on 16 vCPUs (AMD EPYC).", "LAK ground state, with core levels and field gradients, in VASP (167 atoms): 1,110 s on 16 vCPUs (AMD EPYC).", "HSE06 ground state, with core levels and field gradients, in VASP (167 atoms): 3,844 s on 16 vCPUs (AMD EPYC)."]}